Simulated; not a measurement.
{"formula": "CsBa2Br5", "space_group": "P2_1/c", "property": "lattice thermal conductivity", "of": {"temperature_K": 300}, "method": {"name": "the phonons' Boltzmann equation with three-phonon, four-phonon and isotope scattering, and wave-like tunnelling between branches, on forces from r²SCAN+rVV10", "program": "The DFT code, phono3py 4.13 and FourPhonon 1.3, with our own scripts for the force constants", "known_error": "In our test of r²SCAN near 300 K on 7 crystals with such strongly damped phonons, it was typically a factor of 1.4 from the measured value, and mostly too low."}, "notes": ["The conductivity is a mean over directions, for the perfect lattice as it is at 0 K, whether or not that survives to this temperature.", "The force constants were fitted to the forces in 70 randomly displaced supercells, with Born charges found by perturbation theory with r²SCAN.", "The strongest bonds set the cubic forces' share, which says little of a loosely held atom.", "The carriers' medians are weighted by the heat that each mode carries, and that of the free path needn't be the product of the other two. These medians follow whichever modes still carry the heat, so more scattering can raise them.", "Branches are counted from the lowest at each wavevector.", "The phonons' mesh has 175 wavevectors, and a listed mode's share of the heat is that of all its equivalent wavevectors together. The modes nearest Γ also stand for the longer waves that the mesh misses, so their shares, and those of the lowest frequencies, depend on the mesh.", "Tunnelling between branches is in the conductivity, and is left out of the shares of the heat and of the medians.", "An element's sites are numbered in the order in which the structure lists them.", "Wavevectors q are in the reciprocal axes of the conventional cell.", "The remaining notes are on the crystal's structure and ground state.", "The gap of a halide in r²SCAN+rVV10 is typically 25 to 35% too narrow, by our tests."], "caution": "Some of these results are doubtful; see the notes after them.", "values": {"conductivity_W_per_m_K": 0.47, "conductivity_by_axis_W_per_m_K": {"a": 0.46, "b": 0.52, "c": 0.44}, "isotopically_pure_conductivity_W_per_m_K": 0.47, "conductivity_in_100_nm_grains_W_per_m_K": 0.42, "conductivity_by_axis_within_one_100_nm_grain_W_per_m_K": {"a": 0.4, "b": 0.46, "c": 0.4}, "frequency_below_which_heat_is_carried_in_100_nm_grains_cm-1": {"50%": 23, "90%": 79}, "percent_of_heat_by_the_lowest_three_branches_in_100_nm_grains": 63, "lattice_thermal_diffusivity_mm2_per_s": 0.42, "isochoric_heat_capacity_MJ_per_m3_K": 1.11, "heat_carriers": {"median_free_path_nm": 12, "median_speed_km_per_s": 1.4, "median_lifetime_ps": 7.9, "percent_of_heat_capacity_that_carries_half_the_heat": 0.62}, "frequency_below_which_heat_is_carried_cm-1": {"50%": 20, "90%": 69}, "percent_of_heat_by_frequency_cm-1": {"0 to 20": 50, "20 to 40": 28, "40 to 60": 10, "60 to 80": 4, "80 to 100": 3, "100 to 120": 2, "over 120": 4}, "percent_of_heat_by_branch": {"1": 23, "2": 23, "3": 22, "4": 3, "5": 3, "6": 1, "7 to 96": 25}, "modes_that_carry_the_most_heat": [{"branch": 3, "at": "q = (0, 1/7, 0)", "equivalent_wavevectors": 2, "frequency_cm-1": 15, "speed_km_per_s": 2.7, "lifetime_ps": 23, "percent_of_heat": 4.0}, {"branch": 3, "at": "q = (1/5, 0, 0)", "equivalent_wavevectors": 2, "frequency_cm-1": 19, "speed_km_per_s": 2.7, "lifetime_ps": 17, "percent_of_heat": 4.0}, {"branch": 3, "at": "q = (0, 1/7, 1/5)", "equivalent_wavevectors": 4, "frequency_cm-1": 19, "speed_km_per_s": 2.4, "lifetime_ps": 11, "percent_of_heat": 2.6}, {"branch": 1, "at": "q = (1/5, 1/7, 0)", "equivalent_wavevectors": 4, "frequency_cm-1": 12, "speed_km_per_s": 1.4, "lifetime_ps": 28, "percent_of_heat": 2.5}, {"branch": 2, "at": "q = (0, 0, 1/5)", "equivalent_wavevectors": 2, "frequency_cm-1": 8, "speed_km_per_s": 1.6, "lifetime_ps": 46, "percent_of_heat": 2.3}, {"branch": 3, "at": "q = (1/5, 1/7, 0)", "equivalent_wavevectors": 4, "frequency_cm-1": 25, "speed_km_per_s": 2.6, "lifetime_ps": 7.0, "percent_of_heat": 2.1}, {"branch": 1, "at": "q = (0, 0, 1/5)", "equivalent_wavevectors": 2, "frequency_cm-1": 7, "speed_km_per_s": 1.4, "lifetime_ps": 49, "percent_of_heat": 2.0}, {"branch": 2, "at": "q = (0, 1/7, 1/5)", "equivalent_wavevectors": 4, "frequency_cm-1": 12, "speed_km_per_s": 1.6, "lifetime_ps": 18, "percent_of_heat": 2.0}], "heat_capacity_weighted_anharmonic_linewidth_percent_of_frequency": 4.3, "cubic_forces_at_classical_thermal_displacements_percent_of_harmonic": 25, "four_phonon_percent_of_heat_carrying_phonons_scattering": 13, "tunnelling_percent_of_conductivity": 39}, "structure": {"cell": {"a": 9.981, "b": 8.63, "c": 13.648, "beta": 90.19}, "sites": [["Cs", "4e", 0.0096, 0.0613, 0.3336], ["Ba", "4e", 0.2502, 0.573, 0.4906], ["Ba", "4e", 0.4981, 0.0352, 0.324], ["Br", "4e", 0.0415, 0.1812, 0.077], ["Br", "4e", 0.2728, 0.6887, 0.7217], ["Br", "4e", 0.2822, 0.5436, 0.9987], ["Br", "4e", 0.2847, 0.1611, 0.8089], ["Br", "4e", 0.4589, 0.1674, 0.0946]], "relaxed_in": "r²SCAN+rVV10", "starting_structure": "a measured one from the Crystallography Open Database"}, "ground_state": {"method": "r²SCAN+rVV10", "program": "dft", "energy_above_hull_meV_per_atom": 0, "magnetic_order": "none"}, "notes_on_the_results": {"notes": ["The conductivity would be 10% higher without four-phonon scattering, and unchanged in the relaxation-time approximation.", "Our own correction for the longest sound waves, which phono3py's mesh samples poorly, gives 10% of the conductivity.", "The grains' walls are taken to scatter every phonon. The conductivity in grains includes 0.18 W/(m K) of tunnelling, which was calculated again with the walls' scattering added to the modes' widths. The values by axis within one grain include tunnelling.", "Tunnelling isn't calculated again for the mean values without four-phonon scattering and with one isotope of each element, but is held at 0.18 W/(m K).", "By the fitted force constants, the lowest optical mode at Γ is 31 cm⁻¹, with 47% of its kinetic energy on Br (26% on Br1), 35% on Cs and 18% on Ba (11% on Ba2); and the lowest mode of the waves that double the cell, at q = (0, 0, 1/2), is 17 cm⁻¹, with 46% of its kinetic energy on Br (10% on Br4), 36% on Ba (19% on Ba2 and 17% on Ba1) and 18% on Cs. Under 40 cm⁻¹ the fit can be off by tens of cm⁻¹, and can hide a weak instability. A mode can be low because its atoms are heavy, so these shares needn't show which atom is held most loosely.", "At 300 K its phonons are strongly damped. Heat then also shifts their frequencies, which is left out, and can change the value by a third or more.", "A separate calculation of its harmonic spectrum, by frozen waves, found no imaginary mode at its own wavevectors."]}, "run_times": {"this_property": ["Drawing of randomly displaced supercells: 5 s on 4 vCPUs (Intel Xeon).", "r²SCAN+rVV10 single point, 74 runs: from 7 s (96 atoms, 1 k-point) to 1.9 min (160 atoms, 4 k-points) on 16 vCPUs, summing to 37 min.", "r²SCAN DFPT permittivity and Born charges with their ground state (32 atoms, 8 k-points, further k-points of its own for the field's response): 25 s on 16 vCPUs (AMD EPYC).", "phono3py and FourPhonon, phonon Boltzmann transport with three-phonon scattering and randomly sampled four-phonon processes, after a fit of force constants to given forces (32 atoms, 175 three-phonon q-points): 11 min on 16 vCPUs (AMD EPYC).", "Together these used 13 vCPU-hours."]}}